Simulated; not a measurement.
{"formula": "Pd3In8Ga", "space_group": "Pm-3m", "property": "relaxed structure and formation energy", "method": {"name": "r²SCAN", "program": "dft", "known_error": "On alloys and other crystals with few anions or none in our tests, it missed measured formation enthalpies by 0.05 eV per atom and volumes by 1.5% on average. Its competing phases and elements may have used any of our builds. Put on one zero, their energies agreed within 0.13 meV per atom in nine of ten, but about one magnetic run in fifty ended in another state."}, "notes": ["A learned potential took the relaxation's first steps, and DFT finished it. No distortion of lower symmetry was looked for, except any that an order of spins or orbitals brings, so the crystal may be unstable against one.", "The hull is built from a list of measured and predicted phases of these elements, in the same method. Most of those were relaxed by a learned potential and then loosely by DFT, which in a few left the potential's cell as it was.", "In our tests the cohesive energies of 22 transition metals missed by 0.4 eV per atom on average, and a compound carries its elements' errors in proportion.", "The states at the Fermi level are averaged over about 0.1 eV.", "The formation energy is relative to fcc Pd (ferromagnetic in r²SCAN, unlike the real metal; the moments lower that metal by about 10 meV per Pd atom), tetragonal In and α-Ga.", "Our list of phases has no other structure of this formula, so none was compared."], "structure": {"cell": {"a": 6.445}, "sites": [["Pd", "3c", 0, 0.5, 0.5], ["In", "8g", 0.2543, 0.2543, 0.2543], ["Ga", "1a", 0, 0, 0]], "relaxed_in": "r²SCAN", "before_relaxation": {"source": "a guess, made by putting other elements into another crystal's structure, and relaxing or resizing it with learned potentials", "space_group": "Pm-3m", "cell": {"a": 6.449}, "sites": [["Pd", "3c", 0, 0.5, 0.5], ["In", "8g", 0.255, 0.255, 0.255], ["Ga", "1a", 0, 0, 0]]}}, "values": {"formation_energy_eV_per_atom": -0.384, "energy_above_hull_meV_per_atom": 0, "cohesive_energy_eV_per_atom": 3.24, "band_gap_eV": 0.0, "states_at_fermi_level_per_eV_per_atom": 0.36, "unenhanced_sommerfeld_coefficient_mJ_per_K2_per_mol_of_atoms": 0.84, "density_g_per_cm3": 8.11, "volume_Å3_per_atom": 22.31, "magnetic_order": "none", "dimensions_of_bonding": 3, "is_polar": false, "nearest_neighbours_Å": {"Pd–In": 2.78, "In–Ga": 2.84}, "neighbours": {"Pd": "8 In at 2.78 Å [cube]", "In": "3 Pd at 2.78 Å, 1 Ga at 2.84 Å and 6 In (3 at 3.17 and 3 at 3.28 Å)", "Ga": "8 In at 2.84 Å [cube]"}, "lowest_mixture_of_other_formulas": [{"formula": "Pd3In7", "space_group": "Im-3m", "share_of_atoms": 0.667, "formation_energy_eV_per_atom": -0.458, "structure_is_from": "the Materials Project"}, {"formula": "PdIn4Ga", "space_group": "I4_1/amd", "share_of_atoms": 0.3, "formation_energy_eV_per_atom": -0.261, "structure_is_by_analogy": true}, {"formula": "Ga", "share_of_atoms": 0.033}], "energy_above_that_mixture_meV_per_atom": 0}, "notes_on_the_results": {"notes": ["The relaxed crystal is itself among the listed phases, one built by analogy with a form of Ag₃In₈Ga.", "No moments survive from a start with parallel spins."]}, "run_times": {"relaxation_and_ground_state": ["The learned potential PET-MAD, first guess at the structure, which DFT may not use (12 atoms): 9 s on 4 vCPUs (AMD EPYC).", "r²SCAN single point, 4 runs (12 atoms): from 9 s (128 k-points, light settings) to 16 s (500 k-points) on 4 vCPUs (AMD EPYC), summing to 49 s.", "r²SCAN relaxation (12 atoms, 128 k-points, 4 steps): 16 s on 4 vCPUs (AMD EPYC).", "r²SCAN single point with band energies (12 atoms, 256 k-points, bands at 44 k-points): 22 s on 4 vCPUs (AMD EPYC).", "Together these used 6.4 vCPU-minutes."]}}